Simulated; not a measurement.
{"formula": "RbNa2AlF6", "space_group": "P2_1/c", "property": "spin–orbit splittings at the band edges", "method": {"name": "r²SCAN with spin–orbit coupling", "program": "dft", "known_error": "In our tests on 11 semiconductors with no atom heavier than tellurium, r²SCAN's split-off energies were typically 5% under the measured ones (in Carrier and Wei, arXiv:cond-mat/0403409), while its gaps are usually too narrow, and its spin splittings have had only one test against measurement (Sakano et al., arXiv:1205.3005)."}, "notes": ["The bands, and so the gap, were made self-consistent with spin–orbit coupling, with no atom moved.", "The crystal has an inversion, which with time reversal keeps every level twofold, so no band's spins are split.", "Coordinates of k are in the reciprocal axes of the conventional cell.", "The remaining notes are on the crystal's structure and ground state.", "The gap of a halide in r²SCAN is typically 25 to 35% too narrow, by our tests."], "values": {"r²SCAN_gap_without_the_coupling_eV": 7.33, "r²SCAN_gap_with_the_coupling_eV": 7.33, "valence_top_at": "zone-boundary point k = (0.5, 0, 0)", "conduction_bottom_at": "Γ", "valence_spin_splitting_meV": 0, "valence_spin_splitting_coefficient_α_eV_Å": 0, "conduction_spin_splitting_meV": 0, "conduction_spin_splitting_coefficient_α_eV_Å": 0}, "structure": {"cell": {"a": 5.777, "b": 5.788, "c": 10.024, "beta": 124.21}, "sites": [["Rb", "2a", 0, 0, 0], ["Na", "4e", 0.287, 0.0781, 0.7785], ["Al", "2d", 0.5, 0, 0.5], ["F", "4e", 0.1482, 0.0427, 0.3179], ["F", "4e", 0.3621, 0.6191, 0.1099], ["F", "4e", 0.4779, 0.212, 0.0589]], "relaxed_in": "r²SCAN", "starting_structure": "a calculated one from the Alexandria database"}, "ground_state": {"method": "r²SCAN", "program": "dft", "energy_above_hull_meV_per_atom": 70, "magnetic_order": "none"}, "notes_on_the_results": {"notes": ["Without the coupling, neither edge is a threefold level that lies clear of the other bands, so no split-off energy is given."]}, "run_times": {"this_property": ["r²SCAN+SOC single point with band energies (20 atoms, 36 k-points, with a search for the band edges over many further k-points): 17 s on 16 vCPUs (Intel Xeon)."]}}